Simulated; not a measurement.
{"formula": "BeSiN2", "space_group": "Pna2_1", "property": "phonon spectrum", "method": {"name": "harmonic phonons by finite displacements in r²SCAN", "program": "The DFT code for the forces and phonopy 4.13 for the interpolation, with our own scripts for the force constants and sums", "known_error": "In our tests of r²SCAN on insulators without moments, the highest optical frequency at Γ, without any longitudinal shift, was typically 1.3% from the measured one (91 crystals) and the entropy at 298 K 1.2% (62), with nine in ten within about 6 and 4%, but one soft polar mode was 30% too low."}, "notes": ["The force constants are from frozen waves at 9 distinct wavevectors, on a superlattice that is at least 13 Å across.", "The LO–TO splitting is from Born charges and ε∞ found by perturbation theory with r²SCAN.", "The optical frequencies at Γ are without the shift of the longitudinal modes.", "The sums over the modes are given whether or not the crystal survives to each temperature, and leave out anharmonicity and thermal expansion.", "An instability between the calculated wavevectors could be missed, as could a weak one to a uniform strain.", "The Debye temperature is that of a Debye spectrum with the same mean frequency, and can lie far from the usual one, which rests on the sound waves.", "The dispersion's lines are in the reciprocal axes of the conventional cell, and run from Γ up to the wave that doubles the primitive cell. A point with * is interpolated, which is least sure for the lowest branches, and can make a real mode imaginary. At ζ = 0 the longitudinal modes have their shift for that direction.", "Wavevectors q are in the reciprocal axes of the conventional cell.", "The remaining notes are on the crystal's structure and ground state.", "The gap in r²SCAN is typically 20 to 30% too narrow, by our tests."], "values": {"has_imaginary_modes": false, "highest_frequency_cm-1": 1105, "optical_frequencies_at_gamma_cm-1": [304, 315, 317, 344, 406, 426, 436, 456, 462, 516, 530, 542, 545, 550, 555, 588, 596, 625, 634, 638, 642, 644, 663, 666, 677, 680, 687, 719, 731, 731, 731, 759, 783, 791, 806, 843, 845, 884, 885, 893, 893, 894, 927, 946, 953], "highest_longitudinal_frequency_at_gamma_cm-1": 1105, "frequencies_at_zone_boundary_cm-1": {"q = (0, 1/2, 0)": [204, 204, 218, 218, 308, 308, 415, 415, 447, 447, 455, 455, 502, 502, 534, 534, 561, 561, 601, 601, 632, 632, 640, 640, 643, 643, 658, 658, 684, 684, 708, 708, 747, 747, 771, 771, 803, 803, 856, 856, 893, 893, 899, 899, 914, 914, 1045, 1045], "q = (0, 0, 1/2)": [222, 222, 225, 225, 345, 345, 361, 361, 406, 406, 413, 413, 473, 473, 500, 500, 511, 511, 611, 611, 639, 639, 649, 649, 662, 662, 691, 691, 707, 707, 723, 723, 757, 757, 804, 804, 844, 844, 860, 860, 887, 887, 908, 908, 926, 926, 1016, 1016], "q = (1/2, 0, 0)": [227, 227, 228, 228, 304, 304, 396, 396, 407, 407, 423, 423, 481, 481, 530, 530, 556, 556, 597, 597, 627, 627, 647, 647, 663, 663, 667, 667, 700, 700, 721, 721, 732, 732, 785, 785, 812, 812, 840, 840, 892, 892, 899, 899, 914, 914, 1049, 1049], "q = (1/2, 1/2, 0)": [267, 267, 276, 276, 339, 339, 360, 360, 423, 423, 444, 444, 508, 508, 524, 524, 575, 575, 582, 582, 628, 628, 631, 631, 652, 652, 662, 662, 674, 674, 698, 698, 745, 745, 769, 769, 806, 806, 834, 834, 891, 891, 903, 903, 978, 978, 1020, 1020], "q = (0, 1/2, 1/2)": [276, 276, 301, 301, 344, 344, 377, 377, 391, 391, 402, 402, 468, 468, 518, 518, 566, 566, 571, 571, 614, 614, 635, 635, 658, 658, 676, 676, 710, 710, 742, 742, 751, 751, 789, 789, 810, 810, 876, 876, 887, 887, 899, 899, 970, 970, 1012, 1012], "q = (1/2, 0, 1/2)": [308, 308, 308, 308, 352, 352, 352, 352, 402, 402, 402, 402, 443, 443, 443, 443, 538, 538, 538, 538, 633, 633, 633, 633, 678, 678, 678, 678, 731, 731, 731, 731, 797, 797, 797, 797, 846, 846, 846, 846, 886, 886, 886, 886, 996, 996, 996, 996], "q = (1/2, 1/2, 1/2)": [320, 320, 330, 330, 347, 347, 364, 364, 421, 421, 425, 425, 451, 451, 470, 470, 558, 558, 564, 564, 627, 627, 632, 632, 651, 651, 670, 670, 682, 682, 717, 717, 753, 753, 777, 777, 852, 852, 870, 870, 909, 909, 921, 921, 977, 977, 996, 996]}, "dispersion_cm-1": {"(ζ, 0, 0)": {"ζ = 0": [0, 0, 0, 304, 315, 317, 344, 406, 426, 436, 456, 462, 516, 530, 543, 547, 550, 555, 588, 596, 625, 634, 638, 642, 663, 666, 677, 678, 680, 687, 719, 731, 731, 759, 776, 783, 806, 807, 845, 852, 884, 885, 893, 893, 920, 927, 953, 1105], "ζ = 1/4*": [118, 128, 207, 289, 312, 327, 331, 389, 409, 424, 431, 451, 498, 509, 526, 549, 559, 575, 589, 595, 631, 634, 636, 645, 663, 667, 673, 674, 684, 705, 715, 723, 726, 747, 784, 787, 800, 811, 836, 844, 881, 892, 900, 901, 916, 921, 992, 1090], "ζ = 1/2": [227, 227, 228, 228, 304, 304, 396, 396, 407, 407, 423, 423, 481, 481, 530, 530, 556, 556, 597, 597, 627, 627, 647, 647, 663, 663, 667, 667, 700, 700, 721, 721, 732, 732, 785, 785, 812, 812, 840, 840, 892, 892, 899, 899, 914, 914, 1049, 1049]}, "(0, ζ, 0)": {"ζ = 0": [0, 0, 0, 304, 315, 317, 344, 406, 427, 436, 456, 462, 517, 530, 542, 545, 550, 555, 590, 596, 625, 634, 638, 644, 646, 663, 666, 677, 687, 699, 719, 731, 731, 732, 759, 791, 804, 843, 845, 855, 885, 893, 893, 894, 917, 946, 953, 1084], "ζ = 1/4*": [105, 116, 173, 293, 293, 338, 370, 383, 414, 471, 476, 481, 491, 502, 508, 552, 556, 582, 592, 601, 624, 632, 637, 644, 645, 657, 659, 672, 680, 686, 710, 724, 739, 748, 765, 782, 803, 816, 855, 855, 889, 889, 895, 904, 916, 918, 1001, 1074], "ζ = 1/2": [204, 204, 218, 218, 308, 308, 415, 415, 447, 447, 455, 455, 502, 502, 534, 534, 561, 561, 601, 601, 632, 632, 640, 640, 643, 643, 658, 658, 684, 684, 708, 708, 747, 747, 771, 771, 803, 803, 856, 856, 893, 893, 899, 899, 914, 914, 1045, 1045]}, "(0, 0, ζ)": {"ζ = 0": [0, 0, 0, 304, 315, 317, 344, 406, 426, 436, 456, 462, 516, 530, 542, 545, 550, 558, 588, 596, 625, 638, 642, 644, 649, 663, 677, 680, 687, 688, 731, 731, 731, 732, 783, 791, 806, 832, 843, 845, 884, 888, 893, 894, 927, 946, 953, 1082], "ζ = 1/4*": [113, 120, 224, 286, 291, 330, 332, 385, 416, 431, 436, 455, 457, 509, 511, 529, 529, 576, 582, 624, 626, 637, 639, 654, 659, 660, 685, 690, 699, 707, 718, 732, 736, 763, 767, 792, 822, 839, 842, 867, 890, 890, 893, 913, 918, 949, 959, 1066], "ζ = 1/2": [222, 222, 225, 225, 345, 345, 361, 361, 406, 406, 413, 413, 473, 473, 500, 500, 511, 511, 611, 611, 639, 639, 649, 649, 662, 662, 691, 691, 707, 707, 723, 723, 757, 757, 804, 804, 844, 844, 860, 860, 887, 887, 908, 908, 926, 926, 1016, 1016]}}, "density_of_states": {"bin_width_cm-1": 100, "percent_of_modes": [0, 1, 6, 10, 13, 11, 20, 14, 14, 8, 3]}, "mean_frequency_cm-1": 632, "mean_frequency_by_element_cm-1": {"Be": 617, "Si": 546, "N": 682}, "debye_temperature_of_the_mean_frequency_K": 1212, "widest_gap_cm-1": 0, "zero_point_energy_meV_per_atom": 117.5, "vibrational_free_energy_meV_per_atom": {"50 K": 118, "100 K": 117, "200 K": 116, "298 K": 111, "600 K": 69, "1000 K": -34}, "vibrational_entropy_J_per_K_mol_atoms": {"50 K": 0.1, "100 K": 0.5, "200 K": 3.2, "298 K": 7.1, "600 K": 18.8, "1000 K": 30.1}, "isochoric_heat_capacity_J_per_K_mol_atoms": {"50 K": 0.2, "100 K": 1.5, "200 K": 7.1, "298 K": 12.5, "600 K": 20.4, "1000 K": 23.1}, "isochoric_specific_heat_at_298_K_J_per_g_K": 0.77, "mean_on_site_force_constant_N_per_m": {"Be": 214, "Si": 592, "N": 423}, "rms_displacement_along_one_axis_at_298_K_Å": {"Be": 0.065, "Si": 0.047, "N": 0.053}, "rms_displacement_along_one_axis_at_0_K_Å": {"Be": 0.057, "Si": 0.037, "N": 0.046}, "rms_displacement_by_axis_at_298_K_Å": {"Be": {"a": 0.065, "b": 0.064, "c": 0.065}, "Si": {"a": 0.047, "b": 0.047, "c": 0.048}, "N": {"a": 0.054, "b": 0.053, "c": 0.053}}}, "structure": {"cell": {"a": 4.971, "b": 5.741, "c": 4.673}, "sites": [["Be", "4a", 0.083, 0.1253, 0], ["Si", "4a", 0.0851, 0.6251, -0.0003], ["N", "4a", 0.0847, 0.1281, 0.3795], ["N", "4a", 0.0791, 0.6221, 0.374]], "relaxed_in": "r²SCAN", "starting_structure": "a measured one from the Crystallography Open Database"}, "ground_state": {"method": "r²SCAN", "program": "dft", "energy_above_hull_meV_per_atom": 0, "magnetic_order": "none"}, "notes_on_the_results": {"notes": ["The zone's boundary is listed only where a wave doubles the cell. The softest mode there has 48% of its kinetic energy on Si, 39% on N and 12% on Be, and moves the atoms mostly along c.", "The spectrum has no gap wider than 6 cm⁻¹."]}, "run_times": {"this_property": ["r²SCAN single point, 25 runs (16 atoms, 128 k-points): 10 to 18 s each on 4 vCPUs (AMD EPYC), summing to 5.4 min.", "r²SCAN single point, 133 runs: from 8 s (32 atoms, 64 k-points) to 29 s (64 atoms, 32 k-points) on 16 vCPUs (AMD EPYC), summing to 32 min.", "r²SCAN DFPT permittivity and Born charges with their ground state (16 atoms, 72 k-points, further k-points of its own for the field's response): 8 s on 16 vCPUs (AMD EPYC).", "phonopy, phonon spectrum and thermal properties from given force constants (16 atoms): 4 s on 4 vCPUs (AMD EPYC).", "phonopy, phonon density of states from given force constants (16 atoms): 2 s on 4 vCPUs (AMD EPYC).", "phonopy, phonon dispersion from given force constants (16 atoms): 3 s on 4 vCPUs (AMD EPYC).", "Together these used 9.0 vCPU-hours."]}}